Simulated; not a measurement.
{"formula": "ZnSe", "space_group": "R3m", "property": "large polarons", "method": {"name": "r²SCAN, by Fröhlich's model and Feynman's solution of it, from the band masses, the Born charges and the vibrations at Γ", "program": "dft", "known_error": "In our tests on six simple semiconductors and halides, the electrons' coupling lay within 20% of the value that follows from measurements in five (listed by Devreese, arXiv:cond-mat/0004497) and was half of it in CuCl (whose measured phonon we took from memory), and holes, edges of d or f bands and compounds of Pb, Bi or Po weren't tested."}, "notes": ["Spin–orbit coupling is left out. Where an edge is made of the levels of Se, other than s levels, it can change that carrier's mass severalfold, and the other values change with the mass.", "Masses are in electron masses, at the polar phonons' energy from each band edge, and α is the Fröhlich coupling. The model leaves out short-range forces, which can trap a carrier whatever its α.", "The remaining notes are on the crystal's structure and ground state.", "The gap in r²SCAN is typically 20 to 30% too narrow, by our tests."], "values": {"electron_frohlich_coupling": 0.382, "electron_polaron_binding_meV": 12, "electron_polaron_mass_m_e": 0.14, "hole_frohlich_coupling": 0.892, "hole_polaron_binding_meV": 28, "hole_polaron_mass_m_e": 1.0, "mean_longitudinal_polar_phonon_meV": 31}, "structure": {"cell": {"a": 4.001, "c": 49.239}, "sites": [["Zn", "3a", 0, 0, 0], ["Zn", "3a", 0, 0, 0.1334], ["Zn", "3a", 0, 0, 0.2668], ["Zn", "3a", 0, 0, 0.4001], ["Zn", "3a", 0, 0, 0.5335], ["Se", "3a", 0, 0, 0.0499], ["Se", "3a", 0, 0, 0.1833], ["Se", "3a", 0, 0, 0.3166], ["Se", "3a", 0, 0, 0.45], ["Se", "3a", 0, 0, 0.5834]], "relaxed_in": "r²SCAN", "starting_structure": "a calculated one from the Alexandria database"}, "ground_state": {"method": "r²SCAN", "program": "dft", "energy_above_hull_meV_per_atom": 0, "magnetic_order": "none"}, "notes_on_the_results": {"notes": ["ε∞ is 6.33 and ε₀ is 9.31, and 1/ε∞ − 1/ε₀, as a mean over directions, is 0.0506. The longitudinal polar modes that screen most lie at about 31 meV.", "Electrons, at Γ: the conductivity mass is 0.13, and α uses ⟨√m⟩² = 0.13. Summed over the polar modes, α is 0.38, and with a mean phonon of 31 meV the length √(ħ/2mω) is 31.0 Å. The polaron is bound by 11.8 meV, and its mass is 0.14.", "Holes, at Γ: the conductivity mass is 0.83, and α uses ⟨√m⟩² = 0.70, over 2 bands. Summed over the polar modes, α is 0.89, and with a mean phonon of 31 meV the length √(ħ/2mω) is 13.3 Å. The polaron is bound by 27.8 meV, and its mass is 1.0. With the band's anisotropy, the coupling is taken to add to the polaron's mass as α = 1.06 would in a round band. By direction and band, the masses run from about 0.13 to 1.6 or more, so one mass stands for them only roughly."]}, "run_times": {"this_property": ["r²SCAN DFPT Γ-point phonons, permittivity and Born charges with their ground state (10 atoms, 100 k-points, further k-points of its own for the field's response): 73 s on 16 vCPUs (Intel Xeon).", "r²SCAN single point with band energies (10 atoms, 49 k-points, bands at 56 k-points): 30 s on 4 vCPUs (Intel Xeon).", "Together these used 21 vCPU-minutes."]}}